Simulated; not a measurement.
{"formula": "CaY2Ir9", "space_group": "R-3m", "property": "relaxed structure and formation energy", "method": {"name": "r²SCAN", "program": "our DFT code", "known_error": "On alloys and other crystals with few anions or none in our tests, it missed measured formation enthalpies by 0.05 eV per atom and volumes by 1.5% on average. Its competing phases and elements may have used any of our builds. Put on one zero, their energies agreed within 0.13 meV per atom in nine of ten, but about one magnetic run in fifty ended in another state."}, "notes": ["A learned potential took the relaxation's first steps, and DFT finished it. No distortion of lower symmetry was looked for, except any that an order of spins or orbitals brings, so the crystal may be unstable against one.", "The values with spin–orbit coupling rest on a further run, with no atom moved. All the others leave it out. In our tests on six compounds, our DFT code and VASP differed by 0.01 eV per atom on average in the coupling's effect on the formation energy.", "The hull is built from a list of measured and predicted phases of these elements, in the same method. Most of those were relaxed by a learned potential and then loosely by DFT, which in a few left the potential's cell as it was.", "In our tests the cohesive energies of 22 transition metals missed by 0.4 eV per atom on average, and a compound carries its elements' errors in proportion.", "The states at the Fermi level are averaged over about 0.1 eV.", "A label such as Ir1 counts that element's sites, in the structure's order.", "The formation energy is relative to fcc Ca, hcp Y (ferromagnetic in r²SCAN, unlike the real metal; the moments lower that metal by about 40 meV per Y atom) and fcc Ir.", "Our list of phases has no other structure of this formula, so none was compared."], "values": {"formation_energy_eV_per_atom": -0.543, "energy_above_hull_meV_per_atom": 34, "cohesive_energy_eV_per_atom": 6.75, "band_gap_eV": 0.0, "states_at_fermi_level_per_eV_per_atom": 0.87, "unenhanced_sommerfeld_coefficient_mJ_per_K2_per_mol_of_atoms": 2.04, "density_g_per_cm3": 15.34, "volume_Å3_per_atom": 17.57, "magnetic_order": "none", "formation_energy_with_spin_orbit_eV_per_atom": -0.556, "band_gap_with_spin_orbit_eV": 0.0, "states_at_fermi_level_with_spin_orbit_per_eV_per_atom": 0.9, "dimensions_of_bonding": 3, "is_polar": false, "nearest_neighbours_Å": {"Ir–Ir": 2.61, "Y–Ir": 3.03, "Ca–Ir": 3.05}, "neighbours": {"Ca": "18 Ir (6 at 3.05 and 12 at 3.40 Å) and 2 Y at 3.60 Å", "Y": "12 Ir (6 at 3.03, 3 at 3.14 and 3 at 3.34 Å), 3 Y at 3.40 Å and 1 Ca at 3.60 Å", "Ir1": "6 Ir at 2.69 Å and 6 Y at 3.14 Å [icosahedron]", "Ir2": "9 Ir (3 at 2.61, 3 at 2.64 and 3 at 3.06 Å) and 3 Ca at 3.05 Å", "Ir3": "7 Ir at 2.61 to 2.69 Å, 3 Y (2 at 3.03 and 1 at 3.34 Å) and 2 Ca at 3.40 Å [icosahedron]"}, "lowest_mixture_of_other_formulas": [{"formula": "CaY3Ir8", "space_group": "R3m", "share_of_atoms": 0.5, "formation_energy_eV_per_atom": -0.795, "structure_is_from": "Alexandria"}, {"formula": "CaYIr4", "space_group": "F-43m", "share_of_atoms": 0.25, "formation_energy_eV_per_atom": -0.714, "structure_is_from": "Alexandria"}, {"formula": "Ir", "share_of_atoms": 0.25}], "energy_above_that_mixture_meV_per_atom": 34}, "structure": {"cell": {"a": 5.291, "c": 26.091}, "sites": [["Ca", "3a", 0, 0, 0], ["Y", "6c", 0, 0, 0.1381], ["Ir", "3b", 0, 0, 0.5], ["Ir", "6c", 0, 0, 0.3324], ["Ir", "18h", 0.1656, 0.8344, 0.4151]], "relaxed_in": "r²SCAN", "before_relaxation": {"source": "a calculated one from the Alexandria database", "space_group": "R-3m", "cell": {"a": 5.331, "c": 26.251}, "sites": [["Ca", "3a", 0, 0, 0], ["Y", "6c", 0, 0, 0.1383], ["Ir", "3b", 0, 0, 0.5], ["Ir", "6c", 0, 0, 0.3326], ["Ir", "18h", 0.1661, 0.8339, 0.4154]]}}, "notes_on_the_results": {"notes": ["No lower state came from starting with parallel or opposed spins. The first, coarse run had moments, which died in the relaxation."]}, "run_times": {"relaxation_and_ground_state": ["The learned potential PET-MAD, first guess at the structure, which DFT may not use (12 atoms): 12 s on 4 vCPUs (Intel Xeon).", "Our DFT code, r²SCAN single point, 14 runs (12 atoms): from 12 s (200 k-points, light settings) to 52 s (196 k-points, spin-polarised, light settings) on 4 vCPUs (Intel Xeon), summing to 7.2 min.", "Our DFT code, r²SCAN single point, 4 runs (spin-polarised, light settings): from 17 s (12 atoms, 196 k-points) to 66 s (24 atoms, 100 k-points) on 16 vCPUs, summing to 2.3 min.", "Our DFT code, r²SCAN relaxation, 2 runs (12 atoms, 196 k-points, spin-polarised, 6 steps): 16 to 20 s each on 16 vCPUs (Intel Xeon).", "Our DFT code, r²SCAN single point with band energies (12 atoms, 256 k-points, bands at 150 k-points): 22 s on 16 vCPUs (Intel Xeon).", "Our DFT code, r²SCAN single point with density of states (12 atoms, 108 k-points, 864-point k-mesh for the density of states): 15 s on 16 vCPUs (Intel Xeon).", "Our DFT code, r²SCAN+SOC single point with density of states (12 atoms, 108 k-points, 864-point k-mesh for the density of states): 23 s on 16 vCPUs (AMD EPYC).", "Together these used 91 vCPU-minutes."]}}